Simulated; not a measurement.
{"formula": "LiB3O5", "space_group": "Pna2_1", "property": "relaxed structure and ground state", "method": {"name": "revPBE+D3", "program": "dft", "in_general": "The crystal is relaxed with density functional theory in a plane-wave PAW code, using revPBE+D3, with spin. That is revPBE, a GGA functional, with the D3(BJ) correction for dispersion forces. DFT starts from a learned potential's guess (PET-MAD or PET-OMat) where that lies near the starting structure, and from the starting structure too where the guess goes far. A few collinear magnetic orders are tried wherever a moment survives, and the relaxation keeps the starting symmetry unless such an order lowers it. All this is at 0 K, for perfectly ordered crystals, without zero-point energy, spin–orbit coupling or a Hubbard U."}, "values": {"volume_Å3_per_atom": 8.98, "density_g_per_cm3": 2.45, "formation_energy_eV_per_atom": -2.344, "band_gap_eV": 6.58, "least_direct_gap_eV": 6.66, "magnetic_order": "none"}, "structure": {"cell": {"a": 8.399, "b": 7.383, "c": 5.213}, "sites": [["Li", "4a", 0.0851, 0.068, 0], ["B", "4a", 0.0093, 0.6639, 0.1402], ["B", "4a", 0.1571, 0.7483, 0.7619], ["B", "4a", 0.1959, 0.4426, 0.944], ["O", "4a", 0.0584, 0.7987, 0.9664], ["O", "4a", 0.0864, 0.5027, 0.1465], ["O", "4a", 0.1175, 0.2941, 0.7958], ["O", "4a", 0.1582, 0.8738, 0.5665], ["O", "4a", 0.2416, 0.5904, 0.7617]], "relaxed_in": "revPBE+D3", "starting_structure": "a measured one from the Crystallography Open Database", "before_relaxation": {"space_group": "Pna2_1", "cell": {"a": 8.444, "b": 7.378, "c": 5.142}, "sites": [["Li", "4a", 0.0872, 0.0667, 0], ["B", "4a", 0.0097, 0.6643, 0.1448], ["B", "4a", 0.1571, 0.7485, 0.7651], ["B", "4a", 0.1943, 0.4432, 0.9481], ["O", "4a", 0.0581, 0.7978, 0.9694], ["O", "4a", 0.0865, 0.5044, 0.152], ["O", "4a", 0.1161, 0.2954, 0.8008], ["O", "4a", 0.1613, 0.8748, 0.5707], ["O", "4a", 0.2388, 0.5903, 0.7646]]}}, "measured": ["Measured at 293 K: a = 8.444 Å, b = 7.378 Å and c = 5.142 Å (Acta Crystallographica B, 1997; COD 2101954). The relaxed volume is 0.9% larger. In the measured cell, the relaxed fractional coordinates put every atom within 0.03 Å of its measured place."], "notes_on_the_results": {"notes": ["Relaxed LiB₃O₅: space group Pna2_1, 36 atoms in the primitive cell, 8.98 Å³ per atom, 2.45 g/cm³", "Neighbours: Li has 5 O (4 at 2.00 to 2.12 and 1 at 2.75 Å) [1 more O at 2.89 Å]. B1 and B2 have 3 O at 1.36 to 1.41 Å. B3 has 4 O (2 at 1.47, 1 at 1.49 and 1 at 1.50 Å). O1, O3 and O5 have 2 B at 1.37 to 1.50 Å (118 to 119° apart) and 1 Li at 2.00 to 2.01 Å. O2 has 2 B at 1.36 and 1.47 Å (123° apart). O4 has 2 B at 1.38 and 1.47 Å (124° apart) and 2 Li at 2.12 and 2.75 Å. The shortest Li–B distance is 2.73 Å and Li–Li 3.14 Å.", "Formation energy: −2.344 eV per atom, from bcc Li (space group Im-3m), α-rhombohedral B (space group R-3m) and O₂ molecules.", "Magnetism: no moments survive from a start with parallel spins.", "Band gap (revPBE+D3): 6.58 eV, indirect, from Γ to a point near k = (0, 0, 0.45). The least direct gap is 6.66 eV, at Γ. Here k is in the reciprocal axes of the conventional cell."]}, "run_times": {"this_calculation": ["The learned potential PET-MAD, first guess at the structure, which DFT may not use (36 atoms): 16 s on 4 vCPUs (Intel Xeon).", "revPBE+D3 single point, 2 runs (36 atoms): 19 s (120 k-points) and 60 s (45 k-points, spin-polarised) on 4 vCPUs.", "revPBE+D3 relaxation (36 atoms, 45 k-points, 7 steps): 37 s on 16 vCPUs (Intel Xeon).", "revPBE+D3 single point with band energies (36 atoms, 45 k-points, bands at 65 k-points): 17 s on 16 vCPUs (Intel Xeon).", "revPBE+D3 single point with band energies, 2 runs (36 atoms, 45 k-points): 15 s (bands at 8 k-points) and 24 s (bands at 22 k-points) on 4 vCPUs (AMD EPYC).", "s-dftd3, D3 dispersion energies at several volumes (36 atoms): 1 s on 4 vCPUs (AMD EPYC).", "Together these used 23 vCPU-minutes."]}}